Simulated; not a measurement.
{"formula": "Zr12In3Ga", "space_group": "P4/mmm", "property": "electric field gradients and quadrupole couplings", "method": {"name": "r²SCAN", "program": "dft", "known_error": "In our tests on 74 crystals, 83 quadrupole couplings of various elements lay typically 10% from the measured ones, and within 25% four times in five, though small ones can be far off."}, "notes": ["The gradients are for atoms at rest. Vzz is the tensor's principal value of largest size. A coupling is the size of eQVzz/h, for the isotope's tabulated quadrupole moment Q (Stone, IAEA, INDC(NDS)-0833, 2021). A site's number counts its element's sites in the structure's order.", "Spin–orbit coupling is left out, which can move the gradients at and beside In. In our tests it moved some heavy elements' by next to nothing, and Bi's in Bi₂Se₃ by over half."], "caution": "Some of these results are doubtful; see the notes after them.", "values": {"sites": {"Zr1": {"Vzz_1e21_V_per_m2": -1.45, "asymmetry": 0.0, "isotope": "91Zr", "quadrupole_coupling_size_MHz": 6.15, "highest_NQR_line_MHz": 1.85}, "Zr2": {"Vzz_1e21_V_per_m2": null}, "Zr3": {"Vzz_1e21_V_per_m2": -2.46, "asymmetry": 0.0, "isotope": "91Zr", "quadrupole_coupling_size_MHz": 10.5, "highest_NQR_line_MHz": 3.14}, "Zr4": {"Vzz_1e21_V_per_m2": -2.08, "asymmetry": 0.02, "isotope": "91Zr", "quadrupole_coupling_size_MHz": 8.85, "highest_NQR_line_MHz": 2.65}, "Zr5": {"Vzz_1e21_V_per_m2": -1.17, "asymmetry": 0.04, "isotope": "91Zr", "quadrupole_coupling_size_MHz": 4.97, "highest_NQR_line_MHz": 1.49}, "In1": {"Vzz_1e21_V_per_m2": 0.29, "asymmetry": 0.0, "isotope": "115In", "quadrupole_coupling_size_MHz": 5.42, "highest_NQR_line_MHz": 0.903}, "In2": {"Vzz_1e21_V_per_m2": 0.29, "asymmetry": 0.0, "isotope": "115In", "quadrupole_coupling_size_MHz": 5.4, "highest_NQR_line_MHz": 0.899}, "Ga": {"Vzz_1e21_V_per_m2": -0.74, "asymmetry": 0.0, "Vzz_axis": "along c", "isotope": "69Ga", "quadrupole_coupling_size_MHz": 3.04, "highest_NQR_line_MHz": 1.52}}}, "structure": {"cell": {"a": 4.44, "c": 17.712}, "sites": [["Zr", "1a", 0, 0, 0], ["Zr", "1b", 0, 0, 0.5], ["Zr", "2g", 0, 0, 0.2538], ["Zr", "4i", 0, 0.5, 0.1267], ["Zr", "4i", 0, 0.5, 0.3808], ["In", "1c", 0.5, 0.5, 0], ["In", "2h", 0.5, 0.5, 0.2534], ["Ga", "1d", 0.5, 0.5, 0.5]], "relaxed_in": "r²SCAN", "starting_structure": "a calculated one from the Alexandria database"}, "ground_state": {"method": "r²SCAN", "program": "dft", "energy_above_hull_meV_per_atom": 14, "magnetic_order": "none"}, "notes_on_the_results": {"notes": ["In 10²¹ V/m², Vzz comes out as −0.2 (asymmetry 0.00) at Zr2. That isn't given as a value, since it changes much with the k-points.", "By Löwdin's projections, Ga's p orbital along the axis of Vzz holds 0.89 electrons, and the two across it 0.89 each on average. These counts move charge from anions to cations, so they compare only between sites with like neighbours, and to about 0.03 electron. In our tests an imbalance of under 0.2 electron followed the gradient poorly.", "At Zr1, Zr3, Zr4, Zr5, In1 and In2, a coarser mesh of k-points may change the gradient by up to a quarter, or by 0.04 × 10²¹ V/m² where it is small."]}, "run_times": {"this_property": ["r²SCAN single point with electric field gradients (16 atoms, 588 k-points): 13 s on 16 vCPUs (AMD EPYC).", "r²SCAN single point with electric field gradients (16 atoms, 256 k-points): 57 s on 4 vCPUs (Intel Xeon).", "r²SCAN single point (16 atoms, 676 k-points): 21 s on 16 vCPUs (AMD EPYC).", "Together these used 13 vCPU-minutes."]}}